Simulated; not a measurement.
{"formula": "Tl2Te2O5", "space_group": "P2_1/c", "property": "one free layer's structure and bands, and the energy to peel it off the crystal", "method": {"name": "r²SCAN+rVV10, with HSE06 for the gap that is marked so", "program": "dft", "known_error": "In our tests its exfoliation energies lay within the wide scatter of measurements for three crystals and 35% under the one measurement for a fourth, the gaps of 11 monolayers were on average a fifth narrower than tunnelling spectra give on a substrate (which itself narrows them), and the ionisation energies of three dichalcogenides were within 0.15 eV of the usual values on a substrate, so that with the narrow gaps their affinities came out 0.4 to 0.6 eV too large, while wide-gap BN's ionisation energy was 1.5 eV too small. Those tests were all without HSE06."}, "notes": ["The layer's other figures leave out spin–orbit coupling.", "The layer was relaxed with about 14 Å of vacuum between its images, keeping its symmetry, and wasn't tested for distortions or unstable vibrations. Its cell is converged to about 0.3% by its stress, with any steps made between relaxations in fixed cells.", "The space group and the ground state are the bulk crystal's, as are the sizes of the errors in the later notes, though their warnings about the method hold for the layer too.", "The remaining notes are on the crystal's structure and ground state.", "The gap in r²SCAN+rVV10 is typically 20 to 30% too narrow, by our tests.", "With spin–orbit coupling a gap in r²SCAN+rVV10 is usually too narrow, so it needn't be nearer the real one than the gap without."], "caution": "Some of these results are doubtful; see the notes after them.", "values": {"exfoliation_energy_meV_per_Å2": 21.7, "exfoliation_energy_meV_per_atom": 61, "layer_band_gap_eV": 3.62, "layer_gap_is_direct": true, "layer_valence_top_at": "Γ", "layer_conduction_bottom_at": "Γ", "layer_band_gap_hse06_eV": 4.28, "layer_band_gap_with_spin_orbit_eV": 3.48, "layer_ionisation_energy_eV": 5.55, "layer_electron_affinity_eV": 1.93, "layer_magnetic_order": "none", "layer_thickness_between_outermost_nuclei_Å": 6.32, "layer_strain_when_freed_percent": {"least": -1.0, "greatest": 0.1}, "layer_spacing_in_the_crystal_Å": 6.38, "shortest_contact_between_layers_Å": 3.24}, "structure": {"free_layer": {"layer_group_in_its_standard_setting": "p2_1/b11", "cell": {"a": 8.398, "b": 11.918, "gamma": 90.0}, "columns": ["element", "x", "y", "height_Å"], "atoms": [["Tl", 0.4547, 0.7074, -3.159], ["Tl", 0.9547, 0.7926, -3.159], ["Tl", 0.0994, 0.0622, -1.411], ["Tl", 0.5994, 0.4378, -1.411], ["Tl", 0.4006, 0.5622, 1.411], ["Tl", 0.9006, 0.9378, 1.411], ["Tl", 0.0453, 0.2074, 3.159], ["Tl", 0.5453, 0.2926, 3.159], ["Te", 0.0831, 0.5294, -1.387], ["Te", 0.5831, 0.9706, -1.387], ["Te", 0.2308, 0.799, -0.401], ["Te", 0.7308, 0.701, -0.401], ["Te", 0.2692, 0.299, 0.401], ["Te", 0.7692, 0.201, 0.401], ["Te", 0.4169, 0.0295, 1.387], ["Te", 0.9169, 0.4706, 1.387], ["O", 0.1959, 0.6743, -1.814], ["O", 0.6959, 0.8257, -1.814], ["O", 0.341, 0.8732, -1.793], ["O", 0.841, 0.6268, -1.793], ["O", 0.025, 0.8499, -0.822], ["O", 0.525, 0.6501, -0.822], ["O", 0.2758, 0.4589, -0.7], ["O", 0.7759, 0.0411, -0.7], ["O", 0.4515, 0.0964, -0.339], ["O", 0.9515, 0.4036, -0.339], ["O", 0.0485, 0.5964, 0.339], ["O", 0.5485, 0.9036, 0.339], ["O", 0.2242, 0.9589, 0.7], ["O", 0.7241, 0.5411, 0.7], ["O", 0.475, 0.3499, 0.822], ["O", 0.975, 0.1501, 0.822], ["O", 0.159, 0.3732, 1.793], ["O", 0.659, 0.1268, 1.793], ["O", 0.3041, 0.1743, 1.814], ["O", 0.8041, 0.3257, 1.814]], "relaxed_in": "r²SCAN+rVV10"}, "bulk_crystal": {"cell": {"a": 7.089, "b": 12.042, "c": 8.392, "beta": 115.87}, "sites": [["Tl", "4e", 0.009, 0.2125, 0.2773], ["Tl", "4e", 0.273, 0.5544, 0.0121], ["Te", "4e", 0.2823, 0.0297, 0.0036], ["Te", "4e", 0.4443, 0.2044, 0.7111], ["O", "4e", 0.2197, 0.173, 0.0956], ["O", "4e", 0.2272, 0.1274, 0.7376], ["O", "4e", 0.3814, 0.1548, 0.4811], ["O", "4e", 0.3764, 0.5462, 0.729], ["O", "4e", 0.4445, 0.5937, 0.4263]], "relaxed_in": "r²SCAN+rVV10", "starting_structure": "a calculated one from the Materials Project"}}, "ground_state": {"method": "r²SCAN+rVV10", "program": "dft", "energy_above_hull_meV_per_atom": 0, "magnetic_order": "none"}, "notes_on_the_results": {"notes": ["Where the edges lie is less sure than the gap, since other valleys may come close.", "In HSE06, by the DFT code, at the same positions and without spin–orbit coupling, the layer's gap is 4.28 eV, direct or nearly so. The crystal's gap in HSE06 is 3.40 eV.", "In the DFT code's r²SCAN+rVV10, the layer's gap is 3.48 eV with spin–orbit coupling and 3.62 eV without. The edges weren't searched for, so the gap with it may be narrower.", "The shortest contact between the crystal's layers is Tl–O, which may be partly a chemical bond, unlike those in the van der Waals crystals of our tests.", "The remaining notes are on the crystal's structure and ground state.", "The ground state's band edges weren't searched for again with spin–orbit coupling, so its gap with that may be too wide."]}, "run_times": {"this_property": ["r²SCAN+rVV10 single point, 9 runs (36 atoms): from 12 s (30 k-points) to 20 s (6 k-points, cell with vacuum) on 16 vCPUs (AMD EPYC), summing to 2.5 min.", "r²SCAN+rVV10 relaxation in a fixed cell, 4 runs (36 atoms, 6 k-points, cell with vacuum): from 36 s (7 steps) to 45 s (9 steps) on 16 vCPUs (AMD EPYC), summing to 2.7 min.", "r²SCAN+rVV10 single point with band energies, 4 runs (36 atoms, 6 k-points, cell with vacuum): from 39 s (bands at 14 k-points) to 65 s (bands at 36 k-points) on 16 vCPUs (AMD EPYC), summing to 3.5 min.", "HSE06 single point with band energies, 2 runs (36 atoms): 43 s (18 k-points, bands at 3 k-points) and 49 s (4 k-points, bands at 1 k-point, cell with vacuum) on 32 vCPUs (AMD EPYC).", "r²SCAN+rVV10+SOC single point with band energies (36 atoms, 4 k-points, bands at 12 k-points, cell with vacuum): 75 s on 16 vCPUs (AMD EPYC).", "Together these used 3.5 vCPU-hours."]}}